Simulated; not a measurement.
{"material": "amorphous Si₃₉Al₂₈Y₂₅B₈ oxynitride with 49% N", "family": "silicate glasses and oxynitrides", "design": {"base": "Si", "second": "Al", "second_percent": 28, "third": "B", "third_percent": 8, "fourth": "Y", "fourth_percent": 25, "nitrogen": 49}, "nominal_atomic_percent": {"Al": 11.86, "B": 3.39, "N": 28.25, "O": 29.4, "Si": 16.52, "Y": 10.59}, "method": "One cell of this glass, which learned potentials quenched from the melt and DFT then relaxed. One cell's values scatter about the glass's. Springs kept the hot anions from pairing. So fast a quench leaves more disorder than a real glass has, and the composition may really crystallise or unmix. VASP then calculated the cells in r²SCAN+rVV10 at one k-point, without spin. A cell counts as relaxed if no force is over 0.15 eV/Å. A learned potential proposes how the ions follow a strain or a field, and directions in which it slides are pinned. That can leave one cell's modulus a fifth too high. The moduli are Voigt's averages, an upper bound. Neighbours are counted within 1.32 times the cation's usual distance to its three nearest anions, and their means are over the cations. The mean bond length averages each kind of bond's median. The formation energy is from the elements' crystals and molecules, whose runs had their own cutoff and k-meshes, with no correction. The electrons' responses are plain r²SCAN's. The spectrum is of independent electrons on a finer mesh, with the empty bands raised by HSE06's shift. Tauc's line is fitted where α is 30,000 to 200,000 per cm, and no gap is given where it ends well below the cells' lowest transitions. The index is at 633 nm, from ε∞ in a finite field, with that spectrum's dispersion.", "check_against_measurements": {"summary": "Against measurements on dense films and bulk glasses of oxides and oxynitrides, this method's mean error, and its root-mean-square error in a change, were: density 1% low and 5% (45 cases); Young's modulus 18% low and 21% (29 cases); index 1% high and 3% (34 cases); dielectric constant κ 3% low and 37% (76 cases); Tauc gap 13% low and 23% (31 cases, and 1 with no value). Over amorphous materials of all sorts, they were 1% high and 2% for 50 bond lengths, and 1% high and 13% for 53 coordination numbers. No formation energy or thermal conductivity was compared.", "properties": {"density": {"bar": "met", "least_change_taken_as_resolved": "12%"}, "Young's modulus": {"bar": "missed, with an error in a change of 21% (23% among films), against a bar of 11% and 64% for predicting no change", "least_change_taken_as_resolved": "26%"}, "refractive index": {"bar": "missed, with an error in a change of 4.1% among films, against a bar of 3.5% and 19% for predicting no change", "least_change_taken_as_resolved": "7%"}, "dielectric constant κ": {"bar": "missed, with an error in a change of 37% (45% among films), against a bar of 15% and 90% for predicting no change", "least_change_taken_as_resolved": "45%"}, "Tauc gap": {"bar": "missed, with an error in a change of 23%, against a bar of 9% and 39% for predicting no change", "least_change_taken_as_resolved": "26%"}, "mean bond length": {"bar": "missed, with an error in a change of 2.7% among films, against a bar of 2% and 22% for predicting no change", "least_change_taken_as_resolved": "4%"}, "mean coordination number": {"bar": "missed, with an error in a change of 13% (15% among films), against a bar of 10% and 69% for predicting no change", "least_change_taken_as_resolved": "17%"}}}, "caution": "Some of these results are doubtful; see the notes after them.", "atoms_in_the_cell": {"Al": 12, "B": 4, "N": 28, "O": 29, "Si": 16, "Y": 10}, "density_g_per_cm3": 3.596, "youngs_modulus_gpa": 167.03, "mean_coordination": 4.69, "mean_bond_length_angstrom": 1.971, "formation_energy_ev_per_atom": -2.281, "static_dielectric_constant": 10.507, "refractive_index": 1.926, "tauc_gap_ev": 4.475, "bulk_modulus_gpa": 117.955, "shear_modulus_gpa": 66.072, "electronic_dielectric_constant": 3.606, "hse06_gap_between_levels_at_gamma_ev": 4.61, "failures": [], "structure_from_the_learned_potential": {"cubic_cell_side_angstrom": 10.58, "positions_angstrom": {"Al": [[4.487, 8.52, 4.234], [4.693, 6.339, 6.572], [9.449, 6.791, 2.015], [2.369, 3.333, 0.086], [5.963, 6.151, 0.678], [5.694, 2.67, 8.064], [0.643, 7.819, 10.151], [7.057, 5.087, 6.714], [4.332, 4.857, 2.56], [8.26, 1.189, 4.436], [9.618, 7.304, 4.767], [4.16, 0.682, 6.377]], "B": [[10.228, 5.226, 3.408], [6.787, 0.661, 6.911], [5.316, 3.075, 0.49], [6.427, 7.216, 8.702]], "N": [[9.09, 8.398, 7.981], [3.928, 3.52, 1.179], [0.248, 7.365, 6.149], [6.233, 4.25, 0.304], [0.185, 4.243, 4.277], [8.808, 4.679, 6.5], [1.043, 5.978, 9.39], [2.128, 8.066, 0.565], [5.762, 1.92, 1.426], [6.041, 8.562, 9.061], [9.134, 4.418, 9.638], [4.829, 3.361, 3.62], [9.86, 6.772, 0.304], [6.329, 8.44, 4.175], [8.322, 2.974, 4.36], [4.724, 7.533, 0.563], [7.086, 6.434, 9.76], [0.058, 6.605, 3.408], [6.827, 4.023, 8.219], [9.112, 9.073, 4.497], [7.957, 7.843, 2.262], [7.525, 0.254, 3.017], [4.873, 2.394, 6.445], [6.382, 6.787, 7.287], [3.476, 6.215, 7.889], [3.997, 10.083, 10.237], [5.98, 5.838, 2.568], [3.168, 1.07, 2.787]], "O": [[6.968, 1.381, 8.045], [10.306, 2.579, 6.397], [8.356, 0.283, 0.179], [10.229, 1.329, 9.205], [7.822, 0.527, 6.027], [1.187, 4.884, 7.048], [3.098, 6.079, 2.441], [0.798, 4.02, 0.726], [2.51, 3.778, 8.937], [1.367, 9.94, 3.923], [3.898, 7.172, 5.217], [0.248, 0.967, 1.251], [2.533, 1.273, 5.479], [10.401, 9.453, 10.512], [4.848, 2.256, 9.592], [3.911, 10.035, 4.972], [6.409, 9.871, 0.92], [10.031, 0.975, 4.171], [5.537, 4.911, 5.724], [3.548, 8.657, 2.743], [7.97, 6.459, 4.605], [2.46, 1.562, 10.412], [9.226, 4.937, 2.405], [5.723, 10.386, 6.747], [3.281, 0.815, 7.959], [8.282, 2.27, 1.538], [0.25, 10.076, 6.35], [3.059, 4.163, 5.466], [1.201, 8.595, 8.46]], "Si": [[4.576, 3.594, 5.308], [7.742, 9.212, 3.362], [10.471, 5.178, 10.439], [7.399, 4.71, 9.656], [9.528, 3.658, 5.363], [9.984, 0.475, 10.525], [0.046, 8.698, 7.254], [6.915, 6.971, 3.423], [3.314, 7.495, 1.6], [10.492, 10.119, 4.743], [5.352, 9.108, 10.565], [7.246, 0.855, 1.41], [2.166, 5.292, 8.324], [3.719, 0.99, 9.526], [2.7, 0.312, 4.198], [4.329, 2.213, 2.392]], "Y": [[7.324, 8.704, 6.516], [7.115, 3.733, 2.673], [10.185, 2.646, 2.489], [8.895, 2.645, 8.11], [2.14, 10.277, 1.24], [1.78, 5.995, 5.053], [3.285, 8.089, 9.087], [8.257, 8.546, 10.22], [1.85, 2.714, 6.898], [9.839, 6.079, 7.805]]}}, "structure_relaxed_by_dft": {"cubic_cell_side_angstrom": 10.575, "positions_angstrom": {"Al": [[4.48, 8.518, 4.236], [4.692, 6.323, 6.564], [9.437, 6.776, 2.016], [2.366, 3.329, 0.089], [5.964, 6.145, 0.687], [5.691, 2.67, 8.066], [0.652, 7.806, 10.144], [7.058, 5.082, 6.701], [4.323, 4.852, 2.566], [8.262, 1.194, 4.429], [9.614, 7.317, 4.764], [4.15, 0.674, 6.387]], "B": [[10.232, 5.227, 3.413], [6.774, 0.663, 6.909], [5.312, 3.071, 0.478], [6.417, 7.199, 8.704]], "N": [[9.08, 8.393, 7.97], [3.92, 3.518, 1.182], [0.25, 7.369, 6.144], [6.232, 4.254, 0.308], [0.193, 4.237, 4.276], [8.806, 4.658, 6.5], [1.044, 5.979, 9.389], [2.136, 8.065, 0.557], [5.76, 1.914, 1.424], [6.028, 8.552, 9.048], [9.126, 4.41, 9.632], [4.815, 3.353, 3.626], [9.856, 6.77, 0.305], [6.323, 8.447, 4.169], [8.323, 2.98, 4.342], [4.732, 7.531, 0.57], [7.085, 6.43, 9.768], [0.052, 6.609, 3.411], [6.817, 4.031, 8.21], [9.107, 9.084, 4.494], [7.958, 7.843, 2.271], [7.532, 0.262, 3.006], [4.899, 2.372, 6.435], [6.379, 6.769, 7.287], [3.476, 6.226, 7.89], [4.006, 10.088, 10.266], [5.977, 5.836, 2.58], [3.159, 1.068, 2.781]], "O": [[6.959, 1.375, 8.054], [10.299, 2.563, 6.39], [8.36, 0.292, 0.159], [10.25, 1.335, 9.181], [7.806, 0.539, 6.015], [1.178, 4.884, 7.051], [3.098, 6.084, 2.449], [0.801, 4.021, 0.722], [2.509, 3.776, 8.935], [1.366, 9.933, 3.915], [3.901, 7.163, 5.213], [0.245, 0.969, 1.245], [2.528, 1.286, 5.477], [10.401, 9.445, 10.5], [4.851, 2.259, 9.601], [3.892, 10.025, 4.985], [6.428, 9.863, 0.909], [10.033, 0.984, 4.162], [5.538, 4.899, 5.721], [3.548, 8.662, 2.741], [7.962, 6.478, 4.636], [2.456, 1.562, 10.417], [9.217, 4.939, 2.402], [5.712, 10.367, 6.753], [3.284, 0.796, 7.972], [8.278, 2.269, 1.516], [0.262, 10.075, 6.343], [3.063, 4.158, 5.501], [1.203, 8.597, 8.451]], "Si": [[4.575, 3.578, 5.313], [7.736, 9.216, 3.359], [10.462, 5.176, 10.43], [7.391, 4.704, 9.651], [9.53, 3.649, 5.354], [9.991, 0.477, 10.502], [0.045, 8.699, 7.248], [6.91, 6.97, 3.429], [3.317, 7.497, 1.597], [10.485, 10.121, 4.739], [5.358, 9.098, 10.563], [7.245, 0.853, 1.398], [2.17, 5.295, 8.326], [3.719, 0.989, 9.54], [2.694, 0.319, 4.198], [4.323, 2.21, 2.387]], "Y": [[7.304, 8.691, 6.514], [7.113, 3.722, 2.664], [10.182, 2.651, 2.468], [8.885, 2.629, 8.098], [2.124, 10.259, 1.247], [1.779, 5.993, 5.056], [3.292, 8.127, 9.054], [8.252, 8.537, 10.216], [1.826, 2.714, 6.906], [9.837, 6.067, 7.79]]}}, "notes_on_the_results": {"known_limit": "Over the 6 cells of amorphous Si₃₉Al₂₈Y₂₅B₈ oxynitride with 49% N, 5 of the 20 B atoms have only two neighbours. The learned potential's fast quench often leaves such atoms, so boron's coordination here, and the properties that depend on it, needn't be a real glass's."}, "run_times": ["melt and quench on the learned potential PET-MAD-S 1.6 (with VASP's single points, to correct its pressure), 6 runs (97 to 102 atoms): 6,426 to 9,744 s each on 4 vCPUs (AMD EPYC).", "r²SCAN+rVV10 relaxation in VASP, 6 runs (97 to 102 atoms): 287 to 695 s each on 16 vCPUs (AMD EPYC, Intel Xeon).", "r²SCAN response to a field in VASP, 4 runs (99 to 102 atoms): 773 to 1,303 s each on 16 vCPUs (AMD EPYC, Intel Xeon).", "r²SCAN+rVV10 force constants in VASP, 4 runs (99 to 102 atoms): 456 to 829 s each on 16 vCPUs (AMD EPYC).", "r²SCAN+rVV10 elastic constants in VASP, 6 runs (97 to 102 atoms): 536 to 1,116 s each on 16 vCPUs (AMD EPYC, Intel Xeon).", "HSE06 levels in VASP, 4 runs (99 to 102 atoms): 121 to 705 s each on 16 vCPUs (AMD EPYC, Intel Xeon).", "r²SCAN optical spectrum in VASP, 4 runs (99 to 102 atoms): 423 to 1,318 s each on 16 vCPUs (AMD EPYC, Intel Xeon)."]}